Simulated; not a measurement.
{"formula": "Ca2Si5N8", "space_group": "Cc", "property": "Seebeck coefficient against doping and temperature", "of": {"carriers": "holes"}, "method": {"name": "Boltzmann equation at a constant relaxation time, on r²SCAN's bands with spin–orbit coupling", "program": "The DFT code and BoltzTraP2 26.3.1", "known_error": "In our only tests with gaps over 1 eV in r²SCAN, on three oxides and TiCoSb, whose gaps reach 2.2 eV, it fell short of all 14 measured coefficients, typically by a third. Our checks add no k-points between the lines that a note describes, so a value can occasionally be off by several times what they show, above all where many bands cross near an edge, as in a supercell."}, "notes": ["Each mass is that of one parabolic band with as many holes and the same conductivity or Seebeck coefficient.", "The values without an axis are for grains of all orientations side by side. In so low a symmetry the axes are the conductivity's principal ones, which are found anew at each doping and temperature.", "While one sign of carrier conducts, the coefficient depends on how the relaxation time changes with energy, and not on its length. The second set of values has scattering in proportion to the density of states, which in doped crystals missed measurements by more, nearly always falling short, and sometimes had the wrong sign.", "The highest power factor is sought among the dopings of 10¹⁷ to 10²¹ per cm³ that give the coefficient the carriers' own sign, and leave the Fermi level within 0.5 eV of the gap.", "Doping only moves the Fermi level in the static crystal's bands, which is crude at 10²¹ per cm³. Phonon drag and polarons are left out, and whether the crystal can be so doped or so heated isn't calculated.", "The remaining notes are on the crystal's structure and ground state.", "The gap in r²SCAN is typically 20 to 30% too narrow, by our tests."], "values": {"net_doping_per_cm3": [1e+18, 1e+19, 1e+20, 1e+21], "seebeck_coefficient_microvolt_per_K": {"300 K": [695, 497, 299, 110], "600 K": [754, 556, 357, 160], "900 K": [783, 585, 386, 187]}, "seebeck_coefficient_with_scattering_by_density_of_states_microvolt_per_K": {"300 K": [666, 468, 271, 87], "600 K": [734, 535, 338, 145], "900 K": [771, 572, 374, 178]}, "seebeck_coefficient_by_axis_microvolt_per_K": {"best conducting": {"300 K": [690, 492, 294, 108], "600 K": [751, 552, 354, 157], "900 K": [778, 579, 381, 181]}, "second": {"300 K": [687, 489, 291, 116], "600 K": [766, 567, 370, 176], "900 K": [799, 600, 402, 203]}, "third": {"300 K": [713, 515, 316, 106], "600 K": [745, 547, 347, 144], "900 K": [771, 572, 374, 175]}}, "conductivity_over_relaxation_time_1e18_per_ohm_m_s": {"300 K": [0.0079, 0.078, 0.78, 6.9], "600 K": [0.0062, 0.062, 0.62, 5.6], "900 K": [0.0051, 0.051, 0.5, 4.6]}, "conductivity_over_relaxation_time_by_axis_1e18_per_ohm_m_s": {"best conducting": {"300 K": [0.0098, 0.098, 0.97, 8.3], "600 K": [0.0075, 0.075, 0.74, 6.7], "900 K": [0.006, 0.06, 0.59, 5.4]}, "second": {"300 K": [0.0078, 0.078, 0.76, 6.6], "600 K": [0.0061, 0.061, 0.61, 5.7], "900 K": [0.0053, 0.053, 0.53, 5.0]}, "third": {"300 K": [0.006, 0.06, 0.6, 5.8], "600 K": [0.005, 0.05, 0.49, 4.3], "900 K": [0.0038, 0.038, 0.38, 3.4]}}, "fermi_level_below_the_valence_band_top_eV": {"300 K": [-0.15, -0.09, -0.03, 0.05], "600 K": [-0.35, -0.23, -0.11, 0.02], "900 K": [-0.57, -0.39, -0.21, -0.02]}, "conductivity_mass_in_electron_masses": {"300 K": [3.6, 3.6, 3.6, 4.1], "600 K": [4.5, 4.5, 4.6, 5.1], "900 K": [5.6, 5.6, 5.6, 6.1]}, "seebeck_mass_in_electron_masses": {"300 K": [4.8, 4.8, 4.7, 4.0], "600 K": [3.8, 3.8, 3.7, 3.4], "900 K": [3.1, 3.1, 3.1, 2.9]}, "highest_power_factor_over_relaxation_time_1e10_W_per_m_K2_s": {"300 K": 10, "600 K": 15, "900 K": 16}, "doping_at_that_power_factor_per_cm3": {"300 K": 4e+20, "600 K": 7e+20, "900 K": 1e+21}, "seebeck_coefficient_at_that_power_factor_microvolt_per_K": {"300 K": 174, "600 K": 186, "900 K": 191}, "gap_of_these_bands_eV": 3.8}, "structure": {"cell": {"a": 14.338, "b": 5.599, "c": 9.679, "beta": 111.99}, "sites": [["Ca", "4a", 0, 0.2361, 0], ["Ca", "4a", 0.1093, 0.2464, 0.6957], ["Si", "4a", 0.0571, 0.1941, 0.3511], ["Si", "4a", 0.2538, 0.0034, 0.061], ["Si", "4a", 0.2552, 0.2904, 0.3159], ["Si", "4a", 0.3549, 0.4977, 0.124], ["Si", "4a", 0.3618, 0.208, 0.866], ["N", "4a", 0.1283, 0.0098, 0.4944], ["N", "4a", 0.1306, 0.3437, 0.271], ["N", "4a", 0.2949, 0.258, 0.1677], ["N", "4a", 0.295, 0.017, 0.4138], ["N", "4a", 0.3027, 0.2476, 0.6737], ["N", "4a", 0.3331, 0.4859, 0.9329], ["N", "4a", 0.4803, 0.4968, 0.7155], ["N", "4a", 0.4861, 0.1395, 0.9275]], "relaxed_in": "r²SCAN", "starting_structure": "a calculated one from the Materials Project"}, "ground_state": {"method": "r²SCAN", "program": "dft", "energy_above_hull_meV_per_atom": 0, "magnetic_order": "none"}, "notes_on_the_results": {"notes": ["The bands have a gap of 3.80 eV, against a gap of 3.80 eV without spin–orbit coupling.", "Within 0.3 eV of their top, the valence bands have maxima at a point near k = (1, 0.36, 0) (2 valleys) and at the zone-boundary point k = (0, 0, 0.5) (one valley, 0.11 eV lower). Here k is in the reciprocal axes of the conventional cell. Valleys with a barrier of under 15 meV between them count as one. Where two bands cross, the interpolation can make the crossing look like a valley.", "The sums count the calculated bands' states within 1.2 eV of the band edges, with BoltzTraP2's limit on the Fermi function's argument (fd._FD_XMAX) set to 60. For the second set, our script finds the mean squared velocity at each energy in bins of 0.005 meV, on up to eight randomly shifted k-meshes.", "BoltzTraP2 interpolated the bands from 2,050 k-points that symmetry leaves distinct, and misses further points near the edges by about 1 meV. The crystal's lattice planes lie up to 9.0 Å apart, so each k-point near a band edge was put on a line of 16 across the zone, at right angles to those planes. As a check, the sums were repeated with lines of half as many, and with a Fourier series that is smoother from one line to the next, each time with other random shifts. That changes the given tables of Seebeck coefficients and conductivities by 4% or less, with a coefficient's size taken as at least 86 μV/K and at most 500."]}, "run_times": {"this_property": ["r²SCAN+SOC single point with band energies, 11 runs (30 atoms, 30 k-points): from 59 s (bands at 35 k-points) to 14 min (bands at 230 k-points) on 16 vCPUs, summing to 72 min.", "BoltzTraP2, band interpolation and Boltzmann transport, 3 runs (30 atoms, 28 bands): from 46 s (1,034 irreducible k-points) to 63 s (2,050 irreducible k-points) on 4 vCPUs (AMD EPYC), summing to 2.6 min.", "BoltzTraP2, band interpolation and search for valleys (30 atoms, 28 bands, 216 irreducible k-points): 3 s on 4 vCPUs (AMD EPYC).", "Together these used 19 vCPU-hours."]}}